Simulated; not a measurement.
{"formula": "CsGa3S5", "space_group": "P2_1/c", "property": "electric field gradients and quadrupole couplings", "method": {"name": "r²SCAN+rVV10", "program": "dft", "known_error": "In our tests on 74 crystals, 83 quadrupole couplings of various elements lay typically 10% from the measured ones, and within 25% four times in five, though small ones can be far off."}, "notes": ["The gradients are for atoms at rest. Vzz is the tensor's principal value of largest size. A coupling is the size of eQVzz/h, for the isotope's tabulated quadrupole moment Q (Stone, IAEA, INDC(NDS)-0833, 2021). A site's number counts its element's sites in the structure's order.", "The remaining notes are on the crystal's structure and ground state.", "The gap in r²SCAN+rVV10 is typically 20 to 30% too narrow, by our tests."], "structure": {"cell": {"a": 10.623, "b": 12.724, "c": 6.922, "beta": 91.06}, "sites": [["Cs", "4e", 0.1399, 0.0796, 0.3677], ["Ga", "4e", 0.1646, 0.7001, 0.4846], ["Ga", "4e", 0.3687, 0.038, 0.897], ["Ga", "4e", 0.4843, 0.724, 0.262], ["S", "4e", 0.0588, 0.6996, 0.7653], ["S", "4e", 0.1786, 0.534, 0.3713], ["S", "4e", 0.3344, 0.1908, 0.7479], ["S", "4e", 0.3572, 0.7089, 0.9936], ["S", "4e", 0.4543, 0.0505, 0.2118]], "relaxed_in": "r²SCAN+rVV10", "starting_structure": "a calculated one from the Materials Project"}, "values": {"sites": {"Cs": {"Vzz_1e21_V_per_m2": 4.65, "asymmetry": 0.72, "isotope": "133Cs", "quadrupole_coupling_size_MHz": 0.386, "highest_NQR_line_MHz": 0.078}, "Ga1": {"Vzz_1e21_V_per_m2": 6.03, "asymmetry": 0.12, "Vzz_axis": "at 71° to its shortest bond (to S)", "isotope": "69Ga", "quadrupole_coupling_size_MHz": 24.9, "highest_NQR_line_MHz": 12.5}, "Ga2": {"Vzz_1e21_V_per_m2": 5.67, "asymmetry": 0.38, "Vzz_axis": "at 89° to its shortest bond (to S)", "isotope": "69Ga", "quadrupole_coupling_size_MHz": 23.5, "highest_NQR_line_MHz": 12.0}, "Ga3": {"Vzz_1e21_V_per_m2": -5.12, "asymmetry": 0.67, "Vzz_axis": "towards a neighbouring S", "isotope": "69Ga", "quadrupole_coupling_size_MHz": 21.2, "highest_NQR_line_MHz": 11.3}, "S1": {"Vzz_1e21_V_per_m2": -11.7, "asymmetry": 0.75, "isotope": "33S", "quadrupole_coupling_size_MHz": 19.6, "highest_NQR_line_MHz": 10.7}, "S2": {"Vzz_1e21_V_per_m2": -11.5, "asymmetry": 0.76, "isotope": "33S", "quadrupole_coupling_size_MHz": 19.3, "highest_NQR_line_MHz": 10.5}, "S3": {"Vzz_1e21_V_per_m2": -12.6, "asymmetry": 0.56, "isotope": "33S", "quadrupole_coupling_size_MHz": 21.1, "highest_NQR_line_MHz": 11.1}, "S4": {"Vzz_1e21_V_per_m2": -8.46, "asymmetry": 0.07, "isotope": "33S", "quadrupole_coupling_size_MHz": 14.2, "highest_NQR_line_MHz": 7.1}, "S5": {"Vzz_1e21_V_per_m2": -5.91, "asymmetry": 0.02, "isotope": "33S", "quadrupole_coupling_size_MHz": 9.91, "highest_NQR_line_MHz": 4.96}}}, "ground_state": {"method": "r²SCAN+rVV10", "program": "dft", "energy_above_hull_meV_per_atom": 0, "magnetic_order": "none"}, "notes_on_the_results": {"notes": ["By Löwdin's projections, Ga1's p orbital along the axis of Vzz holds 0.53 electrons, and the two across it 0.58 each on average; Ga2's p orbital along the axis of Vzz holds 0.54 electrons, and the two across it 0.57 each on average; Ga3's p orbital along the axis of Vzz holds 0.58 electrons, and the two across it 0.54 each on average. These counts move charge from anions to cations, so they compare only between sites with like neighbours, and to about 0.03 electron. In our tests an imbalance of under 0.2 electron followed the gradient poorly."]}, "run_times": {"this_property": ["r²SCAN+rVV10 single point with electric field gradients (36 atoms, 54 k-points): 31 s on 16 vCPUs (AMD EPYC).", "r²SCAN+rVV10 single point (36 atoms, 54 k-points): 47 s on 16 vCPUs (AMD EPYC).", "Together these used 21 vCPU-minutes."]}}